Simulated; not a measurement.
{"formula": "Cs3Bi2Br9", "space_group": "P-3m1", "property": "point defect", "of": {"defect": "Gd on Bi's site"}, "method": {"name": "DD-RSH-CAM supercell at one k-point, with the atoms held where r²SCAN+rVV10 left them after a search in PBEsol, and corrected for its size, with the 4f electrons of Gd held in the core, as many as Gd³⁺ has", "program": "VASP 6.6.1, with our DFT code for the band gap and the permittivities, and pydefect 0.10.1 for the correction", "known_error": "This sort of defect wasn't checked systematically, but donors' levels deeper than 0.1 eV were 0.4 eV from measured ones on average, and anion vacancies' 0.2 eV; any level at which the 4f shell of Gd gains or loses an electron is missing, and so is any charge that needs one."}, "notes": ["Charges from +2 to −2 were calculated, in a supercell of 56 atoms whose images lie 9.8 Å apart. There, at one mean-value k-point, away from Γ, VASP relaxed 15 defect structures with PBEsol, and then, with r²SCAN+rVV10, the best at each charge that the defect held. A relaxation stops, often at its first step in the second functional, once it is predicted to gain under 4 meV more in the first or 8 meV in the second, and that gain is counted. One that runs out of steps may have up to 50 meV left. The size correction (after Kumagai and Oba) uses a static permittivity taken as 9.5 to 9.7 by axis. In our DFT code's perturbation theory with r²SCAN a polar vibration is too near zero in frequency to fix the permittivity, and that vibration is taken as real and very soft.", "The exact exchange is cut off at 8.0 Å, the radius of a sphere of the supercell's volume, but the nearest images lie only 9.8 Å apart. A bond's or an ion's electrons spread over an Å or two, so they partly exchange with their own copies, which lowers the valence band, and can put a level in DD-RSH-CAM too high in the gap by perhaps 0.2 eV.", "An electron that might trap itself beside it wasn't sought.", "The remaining notes are on the crystal's structure and ground state.", "Without spin–orbit coupling, the gap in r²SCAN+rVV10 of a compound of Pb, Bi or Po can be far wider than the real one, as it is in PbTe and Bi₂Te₃.", "With spin–orbit coupling a gap in r²SCAN+rVV10 is usually too narrow, so it needn't be nearer the real one than the gap without."], "caution": "Some of these results are doubtful; see the notes after them.", "structure": {"cell": {"a": 7.896, "c": 9.798}, "sites": [["Cs", "1a", 0, 0, 0], ["Cs", "2d", "1/3", "2/3", 0.336], ["Bi", "2d", "1/3", "2/3", 0.8068], ["Br", "3e", 0.5, 0, 0], ["Br", "6i", 0.1638, 0.8362, 0.6593]], "relaxed_in": "r²SCAN+rVV10", "starting_structure": "a measured one from the Crystallography Open Database"}, "values": {"stable_charges": null, "transition_levels": null}, "ground_state": {"method": "r²SCAN+rVV10", "program": "our DFT code", "energy_above_hull_meV_per_atom": 0, "magnetic_order": "none"}, "notes_on_the_results": {"notes": ["VASP then ran DD-RSH-CAM on two of the defect's structures and on the perfect cell, with the atoms held. Those are the states that were stable in r²SCAN or might become so, and the hybrid hasn't tested any other charge. The valence-band top is the perfect cell's highest level, moved by r²SCAN's step from its k-point to the true top, and the gap of 4.0 eV is DD-RSH-CAM's by our DFT code. These values leave out spin–orbit coupling, which narrows the ground state's gap by 0.85 eV. DD-RSH-CAM's share of exact exchange falls from 100% at short range to 26% at long range, which is the inverse of the crystal's electronic permittivity, and is half way between at 0.4 Å.", "Its levels in DD-RSH-CAM aren't settled, since the study in r²SCAN, with self-interaction taken out, traps a hole on it, and the hybrid binds it less than that study does, and by under 0.6 eV if at all, on a structure from that study.", "Counting from the valence-band top, the study from r²SCAN+rVV10's energies, in HSE06's gap of 3.1 eV, has (+1/0) at 0.30 eV. That puts (+1/0) 2.84 eV below HSE06's conduction-band bottom. That study's energy at a charge of +1 isn't plain r²SCAN's, whose self-interaction tends to spread a carrier. The trapped hole's energy is taken from its orbital, as calculated in the same structure without that carrier. Not all of that study's levels are settled.", "These further numbers aren't settled. By DD-RSH-CAM's own states, at +1 and 0, (+1/0) lies 0.03 eV above the valence-band top.", "Another form of this crystal is 4 meV per atom lower, so this one may be unstable to a distortion that this supercell can't hold."]}, "run_times": {"this_property": ["Our DFT code, r²SCAN DFPT permittivity and Born charges with their ground state (14 atoms, 36 k-points, further k-points of its own for the field's response): 15 s on 16 vCPUs (AMD EPYC).", "Our DFT code, RPA@r²SCAN dielectric matrix at one q-point with its ground state (14 atoms, 1 k-point, 2,207 empty bands, 100 eV screening cutoff): 48 s on 16 vCPUs (AMD EPYC).", "Our DFT code, DD-RSH-CAM single point (14 atoms, 18 k-points): 1.7 min on 16 vCPUs (AMD EPYC).", "Our DFT code, DD-RSH-CAM's screened stand-in single point with band energies (14 atoms, 18 k-points, bands at 2 k-points): 1.9 min on 16 vCPUs (Intel Xeon).", "Our DFT code, r²SCAN single point, 2 runs (14 atoms): 8 s (18 k-points) and 23 s (100 k-points) on 4 vCPUs (AMD EPYC).", "Our DFT code, r²SCAN single point with band energies (14 atoms, 18 k-points, bands at 45 k-points): 11 s on 16 vCPUs (AMD EPYC).", "Our DFT code, r²SCAN single point with band energies (14 atoms, 18 k-points, bands at 15 k-points): 18 s on 4 vCPUs (AMD EPYC).", "Our DFT code, HSE06 single point with band energies (14 atoms, 18 k-points, bands at 2 k-points): 85 s on 16 vCPUs (Intel Xeon).", "Our DFT code, r²SCAN single point with band energies (14 atoms, 36 k-points, bands at 4 k-points): 14 s on 4 vCPUs (Intel Xeon).", "Our DFT code, r²SCAN DFPT Γ-point phonons, permittivity and Born charges with their ground state (14 atoms, 36 k-points, further k-points of its own for the field's response): 56 s on 16 vCPUs (Intel Xeon).", "pydefect, finite-size charge corrections, 17 runs: 2 to 6 s each on 4 vCPUs (AMD EPYC), summing to 45 s.", "Its runs, timed or not, include those on the perfect crystal, and the semilocal search for the defect's structures."]}}